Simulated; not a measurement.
{"formula": "NaLiY2F8", "space_group": "Cmcm", "property": "Seebeck coefficient against doping and temperature", "of": {"carriers": "holes"}, "method": {"name": "Boltzmann equation at a constant relaxation time, on HSE06's bands with spin–orbit coupling, as our own script fitted them to its levels and r²SCAN's", "program": "The DFT code and BoltzTraP2 26.3.1", "known_error": "In our only tests with gaps over 1 eV in r²SCAN, on three oxides and TiCoSb, whose gaps reach 2.2 eV, it fell short of all 14 measured coefficients, typically by a third."}, "notes": ["BoltzTraP2 interpolated the bands from 67 k-points that symmetry leaves distinct, and misses further points near the edges by about 2 meV.", "Each mass is that of one parabolic band with as many holes and the same conductivity or Seebeck coefficient.", "The values without an axis are for grains of all orientations side by side.", "While one sign of carrier conducts, the coefficient depends on how the relaxation time changes with energy, and not on its length. The second set of values has scattering in proportion to the density of states, which in doped crystals missed measurements by more, nearly always falling short, and sometimes had the wrong sign.", "Doping only moves the Fermi level in the static crystal's bands, which is crude at 10²¹ per cm³. Phonon drag and polarons are left out, and whether the crystal can be so doped or so heated isn't calculated.", "The remaining notes are on the crystal's structure and ground state.", "The gap of a halide in r²SCAN is typically 25 to 35% too narrow, by our tests."], "caution": "Some of these results are doubtful; see the notes after them.", "values": {"net_doping_per_cm3": [1e+18, 1e+19, 1e+20, 1e+21], "seebeck_coefficient_microvolt_per_K": {"300 K": [703, 505, 312, 146], "600 K": [814, 615, 418, 226], "900 K": [869, 671, 473, 278]}, "seebeck_coefficient_with_scattering_by_density_of_states_microvolt_per_K": {"300 K": [601, 403, 210, 50], "600 K": [725, 526, 329, 141], "900 K": [793, 594, 396, 202]}, "seebeck_coefficient_by_axis_microvolt_per_K": {"a": {"300 K": [673, 475, 281, 113], "600 K": [787, 589, 392, 202], "900 K": [848, 650, 452, 257]}, "b": {"300 K": [771, 573, 378, 196], "600 K": [845, 647, 449, 252], "900 K": [884, 686, 487, 289]}, "c": {"300 K": [721, 523, 328, 151], "600 K": [823, 625, 428, 236], "900 K": [888, 690, 492, 297]}}, "conductivity_over_relaxation_time_1e18_per_ohm_m_s": {"300 K": [0.0057, 0.057, 0.54, 4.2], "600 K": [0.0029, 0.029, 0.28, 2.5], "900 K": [0.0019, 0.018, 0.18, 1.7]}, "conductivity_over_relaxation_time_by_axis_1e18_per_ohm_m_s": {"a": {"300 K": [0.01, 0.1, 0.97, 6.3], "600 K": [0.0041, 0.041, 0.4, 3.4], "900 K": [0.0024, 0.024, 0.23, 2.2]}, "b": {"300 K": [0.0038, 0.038, 0.38, 3.8], "600 K": [0.0029, 0.029, 0.29, 2.7], "900 K": [0.0021, 0.021, 0.21, 2.0]}, "c": {"300 K": [0.0029, 0.029, 0.28, 2.4], "600 K": [0.0016, 0.016, 0.16, 1.4], "900 K": [0.0011, 0.011, 0.11, 1.0]}}, "fermi_level_below_the_valence_band_top_eV": {"300 K": [-0.15, -0.09, -0.03, 0.04], "600 K": [-0.38, -0.26, -0.14, -0.01], "900 K": [-0.63, -0.45, -0.28, -0.09]}, "conductivity_mass_in_electron_masses": {"300 K": [4.9, 5.0, 5.2, 6.8], "600 K": [9.9, 9.9, 10, 11], "900 K": [15, 15, 15, 16]}, "seebeck_mass_in_electron_masses": {"300 K": [5.1, 5.1, 5.2, 5.9], "600 K": [6.0, 6.0, 6.0, 6.0], "900 K": [6.1, 6.1, 6.1, 6.1]}, "highest_power_factor_over_relaxation_time_1e10_W_per_m_K2_s": {"300 K": 8.9, "600 K": 13, "900 K": 13}, "doping_at_that_power_factor_per_cm3": {"300 K": 8e+20, "600 K": 1e+21, "900 K": 1e+21}, "seebeck_coefficient_at_that_power_factor_microvolt_per_K": {"300 K": 160, "600 K": 226, "900 K": 278}, "gap_of_these_bands_eV": 9.59}, "structure": {"cell": {"a": 10.447, "b": 8.275, "c": 7.017}, "sites": [["Na", "4c", 0, 0.3388, 0.25], ["Li", "4a", 0, 0, 0], ["Y", "8g", 0.1864, 0.7358, 0.25], ["F", "4c", 0, 0.6067, 0.25], ["F", "4c", 0, 0.913, 0.25], ["F", "8g", 0.2175, 0.4712, 0.25], ["F", "16h", 0.1371, 0.1996, 0.0514]], "relaxed_in": "r²SCAN", "starting_structure": "a measured one from the Crystallography Open Database"}, "ground_state": {"method": "r²SCAN", "program": "dft", "energy_above_hull_meV_per_atom": 15, "magnetic_order": "none"}, "notes_on_the_results": {"notes": ["The bands are r²SCAN's, corrected by a fit to HSE06's own levels at 38 k-points. Near the edges the fit misses a point that is left out of it by about 3 meV, on average.", "The bands have a gap of 9.59 eV, against a gap of 8.22 eV in r²SCAN with spin–orbit coupling.", "Within 0.3 eV of their top, the valence bands have maxima at Γ (one valley), at the zone-boundary point k = (0.5, 0.5, 0.5) (2 valleys, 0.10 eV lower), at Γ (one valley, 0.15 eV lower), at the zone-boundary point k = (1, 0, 0) (one valley, 0.17 eV lower) and further off at other points. Here k is in the reciprocal axes of the conventional cell. Valleys with a barrier of under 15 meV between them count as one.", "The highest power factor is sought among the dopings of 10¹⁷ to 10²¹ per cm³ that give the coefficient the carriers' own sign, and leave the Fermi level within 0.5 eV of the gap. At 600 and 900 K it is still rising at one of those limits."]}, "run_times": {"this_property": ["r²SCAN+SOC single point with band energies, 4 runs (24 atoms, 36 k-points): from 14 s (bands at 4 k-points) to 41 s (bands at 59 k-points) on 16 vCPUs (AMD EPYC), summing to 97 s.", "Gaussian-process model of a hybrid's correction to the bands, 3 runs: 2 s each on 4 vCPUs (AMD EPYC), summing to 6 s.", "HSE06+SOC single point with band energies, 5 runs (24 atoms, 3×3×3 k-mesh, bands at 6 k-points, light settings): 68 to 75 s each on 32 vCPUs (AMD EPYC), summing to 6.1 min.", "BoltzTraP2, band interpolation and Boltzmann transport (24 atoms, 30 bands, 67 irreducible k-points): 9 s on 4 vCPUs (AMD EPYC).", "BoltzTraP2, band interpolation and search for valleys (24 atoms, 30 bands, 67 irreducible k-points): 4 s on 4 vCPUs (AMD EPYC).", "Together these used 3.7 vCPU-hours."]}}